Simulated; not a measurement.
{"formula": "Ga7AlAs8", "space_group": "F-43m", "property": "Seebeck coefficient against doping and temperature", "of": {"carriers": "electrons"}, "method": {"name": "Boltzmann equation at a constant relaxation time, on HSE06's bands with spin–orbit coupling, as our own script fitted them to its levels and r²SCAN's", "program": "The DFT code and BoltzTraP2 26.3.1", "known_error": "In our tests on 16 doped crystals with gaps under 1 eV in r²SCAN, it missed 66 measured coefficients by 20 μV/K in the median, and nine in ten by under 70."}, "notes": ["BoltzTraP2 interpolated the bands from 59 k-points that symmetry leaves distinct, and misses further points near the edges by about 2 meV.", "Each mass is that of one parabolic band with as many electrons and the same conductivity or Seebeck coefficient.", "While one sign of carrier conducts, the coefficient depends on how the relaxation time changes with energy, and not on its length. The second set of values has scattering in proportion to the density of states, which in doped crystals missed measurements by more, nearly always falling short, and sometimes had the wrong sign.", "Doping only moves the Fermi level in the static crystal's bands, which is crude at 10²¹ per cm³. Phonon drag and polarons are left out, and whether the crystal can be so doped or so heated isn't calculated."], "caution": "Some of these results are doubtful; see the notes after them.", "structure": {"cell": {"a": 11.337}, "sites": [["Ga", "4a", 0, 0, 0], ["Ga", "24g", 0.0002, 0.25, 0.25], ["Al", "4b", 0.5, 0.5, 0.5], ["As", "16e", 0.3751, 0.3751, 0.3751], ["As", "16e", 0.875, 0.875, 0.875]], "relaxed_in": "r²SCAN", "starting_structure": "an ordered model of a disordered alloy, made by putting other elements into a structure from the Materials Project or the Crystallography Open Database and relaxing it with the learned potential PET-OMat"}, "values": {"net_doping_per_cm3": [1e+18, 1e+19, 1e+20, 1e+21], "seebeck_coefficient_microvolt_per_K": {"300 K": [-173, -56, -66, null], "600 K": [-281, -149, -122, null], "900 K": [-409, -254, -179, null]}, "seebeck_coefficient_with_scattering_by_density_of_states_microvolt_per_K": {"300 K": [-125, -5, -11, null], "600 K": [-201, -37, 26, null], "900 K": [-271, -92, 22, null]}, "conductivity_over_relaxation_time_1e18_per_ohm_m_s": {"300 K": [0.34, 2.7, 15, null], "600 K": [0.29, 2.3, 14, null], "900 K": [0.21, 1.8, 13, null]}, "undoped_seebeck_coefficient_microvolt_per_K": {"900 K": -478}, "undoped_seebeck_coefficient_with_scattering_by_density_of_states_microvolt_per_K": {"900 K": -767}, "undoped_conductivity_over_relaxation_time_1e18_per_ohm_m_s": {"900 K": 0.00065}, "undoped_carriers_of_each_sign_per_cm3": {"900 K": 2400000000000000.0}, "fermi_level_above_the_conduction_band_bottom_eV": {"300 K": [0.03, 0.19, 0.38, null], "600 K": [-0.02, 0.15, 0.36, null], "900 K": [-0.12, 0.08, 0.31, null]}, "conductivity_mass_in_electron_masses": {"300 K": [0.083, 0.11, 0.19, null], "600 K": [0.098, 0.12, 0.21, null], "900 K": [0.13, 0.15, 0.22, null]}, "seebeck_mass_in_electron_masses": {"300 K": [0.076, 0.088, 0.48, null], "600 K": [0.094, 0.14, 0.49, null], "900 K": [0.17, 0.23, 0.57, null]}, "highest_power_factor_over_relaxation_time_1e10_W_per_m_K2_s": {"300 K": 6.3, "600 K": 32, "900 K": 76}, "doping_at_that_power_factor_per_cm3": {"300 K": 1e+20, "600 K": 3e+20, "900 K": 4e+20}, "seebeck_coefficient_at_that_power_factor_microvolt_per_K": {"300 K": -64, "600 K": -94, "900 K": -134}, "with_a_coefficient_of_at_least_100_microvolt_per_K": {"highest_power_factor_over_relaxation_time_1e10_W_per_m_K2_s": {"300 K": 1.1, "600 K": 27}, "doping_at_that_power_factor_per_cm3": {"300 K": 2e+18, "600 K": 2e+20}, "seebeck_coefficient_at_that_power_factor_microvolt_per_K": {"300 K": -137, "600 K": -100}}, "gap_of_these_bands_eV": 1.41}, "ground_state": {"method": "r²SCAN", "program": "dft", "energy_above_hull_meV_per_atom": 1, "magnetic_order": "none"}, "notes_on_the_results": {"notes": ["The bands are r²SCAN's, corrected by a fit to HSE06's own levels at 33 k-points. Near the edges the fit misses a point that is left out of it by about 3 meV, on average.", "The bands have a gap of 1.41 eV, against a gap of 0.98 eV in r²SCAN with spin–orbit coupling.", "Within 0.3 eV of their bottom, the conduction bands have minima at Γ (one valley) and at Γ (one valley, shared by 3 bands, 0.27 eV higher).", "The undoped values hang on the gap, and the coefficient above all on the assumption that electrons and holes have the same relaxation time. At 900 K they hold only for a perfect crystal, since a real one's defects can outnumber so few carriers. At 900 K the coefficient can be tens of μV/K off, since the sums count no state over 18 kT from the Fermi level. At 300 and 600 K the gap is too wide for the sums to give them.", "A null Seebeck coefficient at one doping is where the Fermi level would lie over 0.5 eV beyond the gap, which wasn't calculated.", "The highest power factor is sought among the dopings of 10¹⁷ to 10²¹ per cm³ that give the coefficient the carriers' own sign, and leave the Fermi level within 0.5 eV of the gap. At 600 and 900 K it is still rising at one of those limits. At 300 and 600 K its coefficient is under 100 μV/K in size, so the carriers' own conduction of heat would leave a poor thermoelectric.", "The remaining notes are on the crystal's structure and ground state.", "At its size, the gap in r²SCAN is typically 20 to 40% too narrow, by our tests, and can be under half the real one."]}, "run_times": {"this_property": ["r²SCAN+SOC single point with band energies, 5 runs (16 atoms, 3×3×3 k-mesh): from 12 s (bands at 3 k-points) to 40 s (bands at 40 k-points) on 16 vCPUs (AMD EPYC), summing to 1.9 min.", "Gaussian-process model of a hybrid's correction to the bands, 3 runs: 1 to 2 s each on 4 vCPUs (AMD EPYC), summing to 5 s.", "HSE06+SOC single point with band energies, 3 runs (16 atoms, 2×2×2 k-mesh, light settings): from 2.2 min (bands at 9 k-points) to 3.6 min (bands at 12 k-points) on 32 vCPUs (AMD EPYC), summing to 8.7 min.", "BoltzTraP2, band interpolation and Boltzmann transport (16 atoms, 30 bands, 59 irreducible k-points): 7 s on 4 vCPUs (AMD EPYC).", "BoltzTraP2, band interpolation and search for valleys (16 atoms, 30 bands, 59 irreducible k-points): 9 s on 4 vCPUs (AMD EPYC).", "Together these used 5.2 vCPU-hours."]}}